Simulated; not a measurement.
{"formula": "Na2ZnS2", "space_group": "Ibam", "property": "lattice thermal conductivity", "of": {"temperature_K": 300}, "method": {"name": "the phonons' Boltzmann equation with three-phonon, four-phonon and isotope scattering, and wave-like tunnelling between branches, on forces from r²SCAN", "program": "The DFT code, phono3py 4.13 and FourPhonon 1.3, with our own scripts for the force constants", "known_error": "In our test of r²SCAN near 300 K on 7 crystals with such strongly damped phonons, it was typically a factor of 1.4 from the measured value, and mostly too low."}, "notes": ["The crystal is taken as perfectly ordered, and any mixing of its elements on one kind of site, as in a solid solution, would usually lower the conductivity, and greatly if their masses differ widely.", "The conductivity is a mean over directions, for the perfect lattice as it is at 0 K, whether or not that survives to this temperature.", "The force constants were fitted to the forces in 128 randomly displaced supercells, with Born charges found by perturbation theory with r²SCAN.", "The strongest bonds set the cubic forces' share, which says little of a loosely held atom.", "The carriers' medians are weighted by the heat that each mode carries, and that of the free path needn't be the product of the other two. These medians follow whichever modes still carry the heat, so more scattering can raise them.", "Branches are counted from the lowest at each wavevector.", "The phonons' mesh has 990 wavevectors, and a listed mode's share of the heat is that of all its equivalent wavevectors together. The modes nearest Γ also stand for the longer waves that the mesh misses, so their shares, and those of the lowest frequencies, depend on the mesh. The four-phonon rates are sampled at random, so the lifetime and share of a mode that is scattered mostly that way can be far off.", "Tunnelling between branches is in the conductivity, and is left out of the shares of the heat and of the medians.", "Wavevectors q are in the reciprocal axes of the conventional cell. After ≡ comes the shortest equivalent one.", "The remaining notes are on the crystal's structure and ground state.", "The gap in r²SCAN is typically 20 to 30% too narrow, by our tests."], "caution": "Some of these results are doubtful; see the notes after them.", "structure": {"cell": {"a": 6.377, "b": 11.155, "c": 5.863}, "sites": [["Na", "8j", 0.1532, 0.3578, 0], ["Zn", "4a", 0, 0, 0.25], ["S", "8j", 0.2136, 0.1116, 0]], "relaxed_in": "r²SCAN", "starting_structure": "a calculated one from the Materials Project"}, "values": {"conductivity_W_per_m_K": 1.4, "conductivity_by_axis_W_per_m_K": {"a": 1.7, "b": 1.2, "c": 1.2}, "isotopically_pure_conductivity_W_per_m_K": 1.4, "conductivity_in_100_nm_grains_W_per_m_K": 1.1, "conductivity_by_axis_within_one_100_nm_grain_W_per_m_K": {"a": 1.4, "b": 0.86, "c": 1.1}, "frequency_below_which_heat_is_carried_in_100_nm_grains_cm-1": {"50%": 53, "90%": 185}, "percent_of_heat_by_the_lowest_three_branches_in_100_nm_grains": 65, "lattice_thermal_diffusivity_mm2_per_s": 0.75, "isochoric_heat_capacity_MJ_per_m3_K": 1.86, "heat_carriers": {"median_free_path_nm": 13, "median_speed_km_per_s": 2.2, "median_lifetime_ps": 5.2, "percent_of_heat_capacity_that_carries_half_the_heat": 0.66}, "frequency_below_which_heat_is_carried_cm-1": {"50%": 41, "90%": 167}, "percent_of_heat_by_frequency_cm-1": {"0 to 25": 26, "25 to 50": 34, "50 to 75": 13, "75 to 100": 6, "100 to 125": 6, "125 to 150": 4, "150 to 175": 2, "175 to 200": 3, "200 to 225": 1, "225 to 250": 2, "over 250": 4}, "percent_of_heat_by_branch": {"1": 26, "2": 24, "3": 23, "4": 1, "5": 2, "6": 3, "7 to 30": 21}, "modes_that_carry_the_most_heat": [{"branch": 2, "at": "q = (0, 1/5, 0)", "equivalent_wavevectors": 2, "frequency_cm-1": 15, "speed_km_per_s": 2.4, "lifetime_ps": 120, "percent_of_heat": 5.1}, {"branch": 1, "at": "q = (1/9, 0, 0)", "equivalent_wavevectors": 2, "frequency_cm-1": 15, "speed_km_per_s": 2.4, "lifetime_ps": 110, "percent_of_heat": 4.3}, {"branch": 3, "at": "q = (1/9, 1/5, 0)", "equivalent_wavevectors": 4, "frequency_cm-1": 39, "speed_km_per_s": 4.3, "lifetime_ps": 15, "percent_of_heat": 3.2}, {"branch": 3, "at": "q = (1/9, 0, 0)", "equivalent_wavevectors": 2, "frequency_cm-1": 25, "speed_km_per_s": 4.3, "lifetime_ps": 23, "percent_of_heat": 2.9}, {"branch": 1, "at": "q = (0, 1/5, 0)", "equivalent_wavevectors": 2, "frequency_cm-1": 14, "speed_km_per_s": 2.3, "lifetime_ps": 76, "percent_of_heat": 2.8}, {"branch": 3, "at": "q = (1/9, 1/5, 1/11)", "equivalent_wavevectors": 8, "frequency_cm-1": 44, "speed_km_per_s": 4.1, "lifetime_ps": 7.6, "percent_of_heat": 2.6}, {"branch": 2, "at": "q = (1/9, 0, 1/11)", "equivalent_wavevectors": 4, "frequency_cm-1": 19, "speed_km_per_s": 2.4, "lifetime_ps": 36, "percent_of_heat": 2.4}, {"branch": 3, "at": "q = (0, 1/5, 1/11)", "equivalent_wavevectors": 4, "frequency_cm-1": 34, "speed_km_per_s": 4.1, "lifetime_ps": 11, "percent_of_heat": 2.2}], "heat_capacity_weighted_anharmonic_linewidth_percent_of_frequency": 6.5, "cubic_forces_at_classical_thermal_displacements_percent_of_harmonic": 26, "four_phonon_percent_of_heat_carrying_phonons_scattering": 20, "tunnelling_percent_of_conductivity": 19}, "ground_state": {"method": "r²SCAN", "program": "dft", "energy_above_hull_meV_per_atom": 10, "magnetic_order": "none"}, "notes_on_the_results": {"notes": ["The conductivity would be 23% higher without four-phonon scattering, and 1% lower in the relaxation-time approximation.", "Our own correction for the longest sound waves, which phono3py's mesh samples poorly, gives 12% of the conductivity.", "The grains' walls are taken to scatter every phonon. The conductivity in grains includes 0.26 W/(m K) of tunnelling, which was calculated again with the walls' scattering added to the modes' widths. The values by axis within one grain include tunnelling.", "Tunnelling isn't calculated again for the mean values without four-phonon scattering and with one isotope of each element, but is held at 0.26 W/(m K).", "By the fitted force constants, the lowest optical mode at Γ is 78 cm⁻¹, moving the atoms mostly along c, with 83% of its kinetic energy on Na and 16% on Zn; and the lowest mode of the waves that double the cell, at the zone-boundary point q = (0, 0, 1) ≡ (0, 1, 0), is 47 cm⁻¹, moving the atoms mostly along c, with 44% of its kinetic energy on Zn, 34% on S and 22% on Na. A mode can be low because its atoms are heavy, so these shares needn't show which atom is held most loosely.", "At 300 K its phonons are strongly damped. Heat then also shifts their frequencies, which is left out, and can change the value by a third or more.", "A separate calculation of its harmonic spectrum, by frozen waves, found no imaginary mode at its own wavevectors."]}, "run_times": {"this_property": ["Drawing of randomly displaced supercells: 1 s on 4 vCPUs (AMD EPYC).", "r²SCAN single point, 94 runs: from 6 s (30 atoms, 18 k-points) to 15 s (50 atoms, 12 k-points) on 16 vCPUs (AMD EPYC), summing to 15 min.", "r²SCAN single point, 38 runs: from 6 s (30 atoms, 9 k-points) to 22 s (30 atoms, 12 k-points) on 4 vCPUs (AMD EPYC), summing to 9.2 min.", "r²SCAN DFPT permittivity and Born charges with their ground state (10 atoms, 48 k-points, further k-points of its own for the field's response): 11 s on 16 vCPUs (AMD EPYC).", "phono3py and FourPhonon, phonon Boltzmann transport with three-phonon scattering and randomly sampled four-phonon processes, after a fit of force constants to given forces (10 atoms, 990 three-phonon q-points): 4.5 min on 16 vCPUs (AMD EPYC).", "Together these used 5.9 vCPU-hours."]}}